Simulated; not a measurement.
{"series": "on α-cristobalite SiO₂(101) with 4.9 single silanols per nm²: first MEt₃ binds at O–H and loses Et as C₂H₆; and in this step NH₃ replaces the grafted group's Et with NH₂, releasing C₂H₆", "what_changes": "the central atom M", "about": "These values are gathered from the members' own records, and the series may have further members that aren't given here. A pair of members is compared in the methods that have both. The methods disagree on it if two put it in opposite orders, each by more than any stated margin, and it's otherwise too close to tell if one is within that margin. Signs are counted likewise. A percentage is null where the mean size is within the margin. Agreement between methods doesn't show that they're right.", "quantities": [{"quantity": "the barrier from the lowest earlier minimum on the surface to the saddle, in eV", "methods_and_checks": ["Plane-wave PAW DFT on slabs in VASP 6.6.1, with no zero-point terms. A learned potential proposed the structures, r²SCAN+rVV10 converged them, and any other method is a single point on those. This sort of step missed our check against measurements. Against 4 measured apparent activation energies, of silanes with silica's OH and of water with Al–CH₃, with zero-point terms added, r²SCAN+rVV10 was off by 0.27 eV on average (31% of their mean size), and too low in 2. On the same structures the error was 0.26 eV (30%) in HSE06-D3(BJ), 0.28 eV (33%) in rev-vdW-DF2, 0.48 eV (56%) in RPBE. Of 5 differences over 0.3 eV between those cases, r²SCAN+rVV10 had the right sign in 3, and was off by 0.45 eV (55%) on average. One reference was measured in supercritical CO₂, and one is our slope through two measured rates. No barrier of a metal precursor, or on a nitride, was checked. As a rough test of energies, one molecule's ligand exchanges in r²SCAN+rVV10 released this share of a whole cycle's measured heat, which includes the film's condensation: 72% for Al₂O₃. These checks, and any counts of repeated searches, are from calculations in our DFT code, another code. On our DFT code's structures for 81 cases, VASP's barriers and energies differed from that code's by a mean 0.016 eV in r²SCAN+rVV10 (1.4% of their mean size), by 0.009 eV or less in HSE06-D3(BJ) and RPBE (under 1%), and by 0.031 eV in rev-vdW-DF2 (3%). In the 38 quickest of 64 cases that were repeated whole, r²SCAN+rVV10's values differed by a median 0.013 eV (1%). But three of those searches ended with another path or site, and had values up to fourfold, or 1.5 eV, apart. RPBE has no dispersion term, so can put a state that dispersion binds, as it does a large adsorbed molecule, far too high. The methods' agreement is therefore also counted without it. A value “on a cluster” is a hybrid's on the slab, corrected to the named method on a cluster that is cut from it, and so isn't independent of that hybrid's."], "members": [{"member": "B", "r²SCAN+rVV10": 1.47, "CCSD(T) on a cluster": 1.77, "HSE06-D3(BJ)": 1.53, "rev-vdW-DF2": 1.41, "RPBE": 1.54, "ωB97M-V on a cluster": 1.65}, {"member": "In", "note": "Its own record lists a doubt.", "r²SCAN+rVV10": 1.08, "CCSD(T) on a cluster": 1.36, "HSE06-D3(BJ)": 1.24, "rev-vdW-DF2": 1.14, "RPBE": 1.4, "ωB97M-V on a cluster": 1.29}], "agreement": {"margin": 0.03, "all methods but CCSD(T) on a cluster and RPBE and ωB97M-V on a cluster": {"on_each_member's_sign": {"agree": 2, "disagree": 0}, "on_each_pair's_order": {"agree": 1, "disagree": 0}}, "all methods": {"on_each_member's_sign": {"agree": 2, "disagree": 0}, "on_each_pair's_order": {"agree": 1, "disagree": 0}}, "HSE06-D3(BJ) against r²SCAN+rVV10": {"on_each_member's_sign": {"agree": 2, "disagree": 0}, "on_each_pair's_order": {"agree": 1, "disagree": 0}, "mean_difference": 0.11, "mean_absolute_difference_as_percent_of_the_mean_size": 8.6, "mean_absolute_difference_in_changes_between_members_as_percent_of_their_mean_size": 25.6}, "rev-vdW-DF2 against r²SCAN+rVV10": {"on_each_member's_sign": {"agree": 2, "disagree": 0}, "on_each_pair's_order": {"agree": 1, "disagree": 0}, "mean_difference": 0.0, "mean_absolute_difference_as_percent_of_the_mean_size": 4.7, "mean_absolute_difference_in_changes_between_members_as_percent_of_their_mean_size": 30.8}, "CCSD(T) on a cluster against r²SCAN+rVV10": {"on_each_member's_sign": {"agree": 2, "disagree": 0}, "on_each_pair's_order": {"agree": 1, "disagree": 0}, "mean_difference": 0.29, "mean_absolute_difference_as_percent_of_the_mean_size": 22.7, "mean_absolute_difference_in_changes_between_members_as_percent_of_their_mean_size": 5.1}, "RPBE against r²SCAN+rVV10": {"on_each_member's_sign": {"agree": 2, "disagree": 0}, "on_each_pair's_order": {"agree": 1, "disagree": 0}, "mean_difference": 0.195, "mean_absolute_difference_as_percent_of_the_mean_size": 15.3, "mean_absolute_difference_in_changes_between_members_as_percent_of_their_mean_size": 64.1}, "ωB97M-V on a cluster against r²SCAN+rVV10": {"on_each_member's_sign": {"agree": 2, "disagree": 0}, "on_each_pair's_order": {"agree": 1, "disagree": 0}, "mean_difference": 0.195, "mean_absolute_difference_as_percent_of_the_mean_size": 15.3, "mean_absolute_difference_in_changes_between_members_as_percent_of_their_mean_size": 7.7}}}, {"quantity": "the largest rise on the whole way from the reactants to the products, any desorption included, in eV", "methods_and_checks": ["Plane-wave PAW DFT on slabs in VASP 6.6.1, with no zero-point terms. A learned potential proposed the structures, r²SCAN+rVV10 converged them, and any other method is a single point on those. This sort of step missed our check against measurements. Against 4 measured apparent activation energies, of silanes with silica's OH and of water with Al–CH₃, with zero-point terms added, r²SCAN+rVV10 was off by 0.27 eV on average (31% of their mean size), and too low in 2. On the same structures the error was 0.26 eV (30%) in HSE06-D3(BJ), 0.28 eV (33%) in rev-vdW-DF2, 0.48 eV (56%) in RPBE. Of 5 differences over 0.3 eV between those cases, r²SCAN+rVV10 had the right sign in 3, and was off by 0.45 eV (55%) on average. One reference was measured in supercritical CO₂, and one is our slope through two measured rates. No barrier of a metal precursor, or on a nitride, was checked. As a rough test of energies, one molecule's ligand exchanges in r²SCAN+rVV10 released this share of a whole cycle's measured heat, which includes the film's condensation: 72% for Al₂O₃. These checks, and any counts of repeated searches, are from calculations in our DFT code, another code. On our DFT code's structures for 81 cases, VASP's barriers and energies differed from that code's by a mean 0.016 eV in r²SCAN+rVV10 (1.4% of their mean size), by 0.009 eV or less in HSE06-D3(BJ) and RPBE (under 1%), and by 0.031 eV in rev-vdW-DF2 (3%). In the 38 quickest of 64 cases that were repeated whole, r²SCAN+rVV10's values differed by a median 0.013 eV (1%). But three of those searches ended with another path or site, and had values up to fourfold, or 1.5 eV, apart. RPBE has no dispersion term, so can put a state that dispersion binds, as it does a large adsorbed molecule, far too high. The methods' agreement is therefore also counted without it. A value “on a cluster” is a hybrid's on the slab, corrected to the named method on a cluster that is cut from it, and so isn't independent of that hybrid's."], "members": [{"member": "B", "r²SCAN+rVV10": 1.47, "CCSD(T) on a cluster": 1.77, "HSE06-D3(BJ)": 1.53, "rev-vdW-DF2": 1.41, "RPBE": 1.54, "ωB97M-V on a cluster": 1.65}, {"member": "In", "note": "Its own record lists a doubt.", "r²SCAN+rVV10": 1.08, "CCSD(T) on a cluster": 1.36, "HSE06-D3(BJ)": 1.24, "rev-vdW-DF2": 1.14, "RPBE": 1.4, "ωB97M-V on a cluster": 1.29}], "agreement": {"margin": 0.03, "all methods but CCSD(T) on a cluster and RPBE and ωB97M-V on a cluster": {"on_each_member's_sign": {"agree": 2, "disagree": 0}, "on_each_pair's_order": {"agree": 1, "disagree": 0}}, "all methods": {"on_each_member's_sign": {"agree": 2, "disagree": 0}, "on_each_pair's_order": {"agree": 1, "disagree": 0}}, "HSE06-D3(BJ) against r²SCAN+rVV10": {"on_each_member's_sign": {"agree": 2, "disagree": 0}, "on_each_pair's_order": {"agree": 1, "disagree": 0}, "mean_difference": 0.11, "mean_absolute_difference_as_percent_of_the_mean_size": 8.6, "mean_absolute_difference_in_changes_between_members_as_percent_of_their_mean_size": 25.6}, "rev-vdW-DF2 against r²SCAN+rVV10": {"on_each_member's_sign": {"agree": 2, "disagree": 0}, "on_each_pair's_order": {"agree": 1, "disagree": 0}, "mean_difference": 0.0, "mean_absolute_difference_as_percent_of_the_mean_size": 4.7, "mean_absolute_difference_in_changes_between_members_as_percent_of_their_mean_size": 30.8}, "CCSD(T) on a cluster against r²SCAN+rVV10": {"on_each_member's_sign": {"agree": 2, "disagree": 0}, "on_each_pair's_order": {"agree": 1, "disagree": 0}, "mean_difference": 0.29, "mean_absolute_difference_as_percent_of_the_mean_size": 22.7, "mean_absolute_difference_in_changes_between_members_as_percent_of_their_mean_size": 5.1}, "RPBE against r²SCAN+rVV10": {"on_each_member's_sign": {"agree": 2, "disagree": 0}, "on_each_pair's_order": {"agree": 1, "disagree": 0}, "mean_difference": 0.195, "mean_absolute_difference_as_percent_of_the_mean_size": 15.3, "mean_absolute_difference_in_changes_between_members_as_percent_of_their_mean_size": 64.1}, "ωB97M-V on a cluster against r²SCAN+rVV10": {"on_each_member's_sign": {"agree": 2, "disagree": 0}, "on_each_pair's_order": {"agree": 1, "disagree": 0}, "mean_difference": 0.195, "mean_absolute_difference_as_percent_of_the_mean_size": 15.3, "mean_absolute_difference_in_changes_between_members_as_percent_of_their_mean_size": 7.7}}}, {"quantity": "the saddle's energy from the gas, in eV", "methods_and_checks": ["Plane-wave PAW DFT on slabs in VASP 6.6.1, with no zero-point terms. A learned potential proposed the structures, r²SCAN+rVV10 converged them, and any other method is a single point on those. This sort of step missed our check against measurements. Against 4 measured apparent activation energies, of silanes with silica's OH and of water with Al–CH₃, with zero-point terms added, r²SCAN+rVV10 was off by 0.27 eV on average (31% of their mean size), and too low in 2. On the same structures the error was 0.26 eV (30%) in HSE06-D3(BJ), 0.28 eV (33%) in rev-vdW-DF2, 0.48 eV (56%) in RPBE. Of 5 differences over 0.3 eV between those cases, r²SCAN+rVV10 had the right sign in 3, and was off by 0.45 eV (55%) on average. One reference was measured in supercritical CO₂, and one is our slope through two measured rates. No barrier of a metal precursor, or on a nitride, was checked. As a rough test of energies, one molecule's ligand exchanges in r²SCAN+rVV10 released this share of a whole cycle's measured heat, which includes the film's condensation: 72% for Al₂O₃. These checks, and any counts of repeated searches, are from calculations in our DFT code, another code. On our DFT code's structures for 81 cases, VASP's barriers and energies differed from that code's by a mean 0.016 eV in r²SCAN+rVV10 (1.4% of their mean size), by 0.009 eV or less in HSE06-D3(BJ) and RPBE (under 1%), and by 0.031 eV in rev-vdW-DF2 (3%). In the 38 quickest of 64 cases that were repeated whole, r²SCAN+rVV10's values differed by a median 0.013 eV (1%). But three of those searches ended with another path or site, and had values up to fourfold, or 1.5 eV, apart. RPBE has no dispersion term, so can put a state that dispersion binds, as it does a large adsorbed molecule, far too high. The methods' agreement is therefore also counted without it. A value “on a cluster” is a hybrid's on the slab, corrected to the named method on a cluster that is cut from it, and so isn't independent of that hybrid's."], "members": [{"member": "B", "r²SCAN+rVV10": 0.58, "CCSD(T) on a cluster": 0.88, "HSE06-D3(BJ)": 0.64, "rev-vdW-DF2": 0.54, "RPBE": 1.18, "ωB97M-V on a cluster": 0.8}, {"member": "In", "note": "Its own record lists a doubt.", "r²SCAN+rVV10": 0.28, "CCSD(T) on a cluster": 0.54, "HSE06-D3(BJ)": 0.41, "rev-vdW-DF2": 0.4, "RPBE": 0.78, "ωB97M-V on a cluster": 0.49}], "agreement": {"margin": 0.03, "all methods but CCSD(T) on a cluster and RPBE and ωB97M-V on a cluster": {"on_each_member's_sign": {"agree": 2, "disagree": 0}, "on_each_pair's_order": {"agree": 1, "disagree": 0}}, "all methods": {"on_each_member's_sign": {"agree": 2, "disagree": 0}, "on_each_pair's_order": {"agree": 1, "disagree": 0}}, "HSE06-D3(BJ) against r²SCAN+rVV10": {"on_each_member's_sign": {"agree": 2, "disagree": 0}, "on_each_pair's_order": {"agree": 1, "disagree": 0}, "mean_difference": 0.095, "mean_absolute_difference_as_percent_of_the_mean_size": 22.1, "mean_absolute_difference_in_changes_between_members_as_percent_of_their_mean_size": 23.3}, "rev-vdW-DF2 against r²SCAN+rVV10": {"on_each_member's_sign": {"agree": 2, "disagree": 0}, "on_each_pair's_order": {"agree": 1, "disagree": 0}, "mean_difference": 0.04, "mean_absolute_difference_as_percent_of_the_mean_size": 18.6, "mean_absolute_difference_in_changes_between_members_as_percent_of_their_mean_size": 53.3}, "CCSD(T) on a cluster against r²SCAN+rVV10": {"on_each_member's_sign": {"agree": 2, "disagree": 0}, "on_each_pair's_order": {"agree": 1, "disagree": 0}, "mean_difference": 0.28, "mean_absolute_difference_as_percent_of_the_mean_size": 65.1, "mean_absolute_difference_in_changes_between_members_as_percent_of_their_mean_size": 13.3}, "RPBE against r²SCAN+rVV10": {"on_each_member's_sign": {"agree": 2, "disagree": 0}, "on_each_pair's_order": {"agree": 1, "disagree": 0}, "mean_difference": 0.55, "mean_absolute_difference_as_percent_of_the_mean_size": 127.9, "mean_absolute_difference_in_changes_between_members_as_percent_of_their_mean_size": 33.3}, "ωB97M-V on a cluster against r²SCAN+rVV10": {"on_each_member's_sign": {"agree": 2, "disagree": 0}, "on_each_pair's_order": {"agree": 1, "disagree": 0}, "mean_difference": 0.215, "mean_absolute_difference_as_percent_of_the_mean_size": 50.0, "mean_absolute_difference_in_changes_between_members_as_percent_of_their_mean_size": 3.3}}}, {"quantity": "the adsorption energy, in eV", "methods_and_checks": ["Plane-wave PAW DFT on slabs in VASP 6.6.1, with no zero-point terms. A learned potential proposed the structures, r²SCAN+rVV10 converged them, and any other method is a single point on those. This sort of step missed our check against measurements. Against 4 measured apparent activation energies, of silanes with silica's OH and of water with Al–CH₃, with zero-point terms added, r²SCAN+rVV10 was off by 0.27 eV on average (31% of their mean size), and too low in 2. On the same structures the error was 0.26 eV (30%) in HSE06-D3(BJ), 0.28 eV (33%) in rev-vdW-DF2, 0.48 eV (56%) in RPBE. Of 5 differences over 0.3 eV between those cases, r²SCAN+rVV10 had the right sign in 3, and was off by 0.45 eV (55%) on average. One reference was measured in supercritical CO₂, and one is our slope through two measured rates. No barrier of a metal precursor, or on a nitride, was checked. As a rough test of energies, one molecule's ligand exchanges in r²SCAN+rVV10 released this share of a whole cycle's measured heat, which includes the film's condensation: 72% for Al₂O₃. These checks, and any counts of repeated searches, are from calculations in our DFT code, another code. On our DFT code's structures for 81 cases, VASP's barriers and energies differed from that code's by a mean 0.016 eV in r²SCAN+rVV10 (1.4% of their mean size), by 0.009 eV or less in HSE06-D3(BJ) and RPBE (under 1%), and by 0.031 eV in rev-vdW-DF2 (3%). In the 38 quickest of 64 cases that were repeated whole, r²SCAN+rVV10's values differed by a median 0.013 eV (1%). But three of those searches ended with another path or site, and had values up to fourfold, or 1.5 eV, apart. RPBE has no dispersion term, so can put a state that dispersion binds, as it does a large adsorbed molecule, far too high. The methods' agreement is therefore also counted without it. A value “on a cluster” is a hybrid's on the slab, corrected to the named method on a cluster that is cut from it, and so isn't independent of that hybrid's."], "members": [{"member": "B", "r²SCAN+rVV10": -0.89, "CCSD(T) on a cluster": -0.89, "HSE06-D3(BJ)": -0.89, "rev-vdW-DF2": -0.87, "RPBE": -0.37, "ωB97M-V on a cluster": -0.85}, {"member": "In", "note": "Its own record lists a doubt. In its adsorbed state a bond of the surface's own has already changed.", "r²SCAN+rVV10": -0.8, "CCSD(T) on a cluster": -0.82, "HSE06-D3(BJ)": -0.83, "rev-vdW-DF2": -0.73, "RPBE": -0.62, "ωB97M-V on a cluster": -0.8}], "agreement": {"margin": 0.03, "all methods but CCSD(T) on a cluster and RPBE and ωB97M-V on a cluster": {"on_each_member's_sign": {"agree": 2, "disagree": 0}, "on_each_pair's_order": {"agree": 1, "disagree": 0}}, "all methods": {"on_each_member's_sign": {"agree": 2, "disagree": 0}, "on_each_pair's_order": {"agree": 0, "disagree": 1}}, "HSE06-D3(BJ) against r²SCAN+rVV10": {"on_each_member's_sign": {"agree": 2, "disagree": 0}, "on_each_pair's_order": {"agree": 1, "disagree": 0}, "mean_difference": -0.015, "mean_absolute_difference_as_percent_of_the_mean_size": 1.8, "mean_absolute_difference_in_changes_between_members_as_percent_of_their_mean_size": 33.3}, "rev-vdW-DF2 against r²SCAN+rVV10": {"on_each_member's_sign": {"agree": 2, "disagree": 0}, "on_each_pair's_order": {"agree": 1, "disagree": 0}, "mean_difference": 0.045, "mean_absolute_difference_as_percent_of_the_mean_size": 5.3, "mean_absolute_difference_in_changes_between_members_as_percent_of_their_mean_size": 55.6}, "CCSD(T) on a cluster against r²SCAN+rVV10": {"on_each_member's_sign": {"agree": 2, "disagree": 0}, "on_each_pair's_order": {"agree": 1, "disagree": 0}, "mean_difference": -0.01, "mean_absolute_difference_as_percent_of_the_mean_size": 1.2, "mean_absolute_difference_in_changes_between_members_as_percent_of_their_mean_size": 22.2}, "RPBE against r²SCAN+rVV10": {"on_each_member's_sign": {"agree": 2, "disagree": 0}, "on_each_pair's_order": {"agree": 0, "disagree": 1}, "mean_difference": 0.35, "mean_absolute_difference_as_percent_of_the_mean_size": 41.4, "mean_absolute_difference_in_changes_between_members_as_percent_of_their_mean_size": 377.8}, "ωB97M-V on a cluster against r²SCAN+rVV10": {"on_each_member's_sign": {"agree": 2, "disagree": 0}, "on_each_pair's_order": {"agree": 1, "disagree": 0}, "mean_difference": 0.02, "mean_absolute_difference_as_percent_of_the_mean_size": 2.4, "mean_absolute_difference_in_changes_between_members_as_percent_of_their_mean_size": 44.4}}}, {"quantity": "the reaction energy, in eV", "methods_and_checks": ["Plane-wave PAW DFT on slabs in VASP 6.6.1, with no zero-point terms. A learned potential proposed the structures, r²SCAN+rVV10 converged them, and any other method is a single point on those. This sort of step missed our check against measurements. Against 4 measured apparent activation energies, of silanes with silica's OH and of water with Al–CH₃, with zero-point terms added, r²SCAN+rVV10 was off by 0.27 eV on average (31% of their mean size), and too low in 2. On the same structures the error was 0.26 eV (30%) in HSE06-D3(BJ), 0.28 eV (33%) in rev-vdW-DF2, 0.48 eV (56%) in RPBE. Of 5 differences over 0.3 eV between those cases, r²SCAN+rVV10 had the right sign in 3, and was off by 0.45 eV (55%) on average. One reference was measured in supercritical CO₂, and one is our slope through two measured rates. No barrier of a metal precursor, or on a nitride, was checked. As a rough test of energies, one molecule's ligand exchanges in r²SCAN+rVV10 released this share of a whole cycle's measured heat, which includes the film's condensation: 72% for Al₂O₃. These checks, and any counts of repeated searches, are from calculations in our DFT code, another code. On our DFT code's structures for 81 cases, VASP's barriers and energies differed from that code's by a mean 0.016 eV in r²SCAN+rVV10 (1.4% of their mean size), by 0.009 eV or less in HSE06-D3(BJ) and RPBE (under 1%), and by 0.031 eV in rev-vdW-DF2 (3%). In the 38 quickest of 64 cases that were repeated whole, r²SCAN+rVV10's values differed by a median 0.013 eV (1%). But three of those searches ended with another path or site, and had values up to fourfold, or 1.5 eV, apart. RPBE has no dispersion term, so can put a state that dispersion binds, as it does a large adsorbed molecule, far too high. The methods' agreement is therefore also counted without it. A value “on a cluster” is a hybrid's on the slab, corrected to the named method on a cluster that is cut from it, and so isn't independent of that hybrid's."], "members": [{"member": "B", "r²SCAN+rVV10": -1.32, "HSE06-D3(BJ)": -1.3, "rev-vdW-DF2": -1.29, "RPBE": -1.35}, {"member": "In", "note": "Its own record lists a doubt.", "r²SCAN+rVV10": -0.73, "HSE06-D3(BJ)": -0.66, "rev-vdW-DF2": -0.66, "RPBE": -0.81}], "agreement": {"margin": 0.03, "all methods but RPBE": {"on_each_member's_sign": {"agree": 2, "disagree": 0}, "on_each_pair's_order": {"agree": 1, "disagree": 0}}, "all methods": {"on_each_member's_sign": {"agree": 2, "disagree": 0}, "on_each_pair's_order": {"agree": 1, "disagree": 0}}, "HSE06-D3(BJ) against r²SCAN+rVV10": {"on_each_member's_sign": {"agree": 2, "disagree": 0}, "on_each_pair's_order": {"agree": 1, "disagree": 0}, "mean_difference": 0.045, "mean_absolute_difference_as_percent_of_the_mean_size": 4.4, "mean_absolute_difference_in_changes_between_members_as_percent_of_their_mean_size": 8.5}, "rev-vdW-DF2 against r²SCAN+rVV10": {"on_each_member's_sign": {"agree": 2, "disagree": 0}, "on_each_pair's_order": {"agree": 1, "disagree": 0}, "mean_difference": 0.05, "mean_absolute_difference_as_percent_of_the_mean_size": 4.9, "mean_absolute_difference_in_changes_between_members_as_percent_of_their_mean_size": 6.8}, "RPBE against r²SCAN+rVV10": {"on_each_member's_sign": {"agree": 2, "disagree": 0}, "on_each_pair's_order": {"agree": 1, "disagree": 0}, "mean_difference": -0.055, "mean_absolute_difference_as_percent_of_the_mean_size": 5.4, "mean_absolute_difference_in_changes_between_members_as_percent_of_their_mean_size": 8.5}}}]}